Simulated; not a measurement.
{"formula": "Sr3Au2In3", "space_group": "Cmcm", "property": "Mössbauer parameters", "of": {"nucleus": "197Au"}, "method": {"name": "r²SCAN", "program": "dft", "known_error": "Those of linear gold(I) were 11 to 38% too small, and those of square-planar gold(III) up to 1.9 mm/s off, most of all where the measured one is near zero."}, "notes": ["Spin–orbit coupling is left out, which can move the gradients at and beside Au and In. In our tests it moved some heavy elements' by next to nothing, and Bi's in Bi₂Se₃ by over half.", "The line was fitted to shifts from −1.47 to +2.45 mm/s, so one outside that range may be further off."], "values": {"sites": {"Au": {"isomer_shift_mm_per_s": null, "quadrupole_splitting_mm_per_s": 2.12, "Vzz_1e21_V_per_m2": 19.9, "asymmetry": 0.12, "Vzz_axis": "at 80° to its shortest bond (to In)"}}}, "structure": {"cell": {"a": 4.868, "b": 11.341, "c": 16.677}, "sites": [["Sr", "4c", 0, 0.1366, 0.25], ["Sr", "8f", 0, 0.4215, 0.1086], ["Au", "8f", 0, 0.2894, 0.6058], ["In", "4c", 0, 0.8399, 0.25], ["In", "8f", 0, 0.133, 0.0367]], "relaxed_in": "r²SCAN", "starting_structure": "a calculated one from the Alexandria database"}, "ground_state": {"method": "r²SCAN", "program": "dft", "energy_above_hull_meV_per_atom": 52, "magnetic_order": "none"}, "notes_on_the_results": {"notes": ["The parameters are for atoms at rest. Velocities are for the γ ray of 77.3 keV. The splitting has the sign of eQVzz, for the ground level's tabulated quadrupole moment Q of +547 mb (Stone, IAEA, INDC(NDS)-0833, 2021).", "At Au the isomer shift comes out as +4.28 mm/s.", "By Löwdin's projections in the DFT code, Au's d orbitals hold 9.63 electrons, and dxy + dx²−y² − (dxz + dyz)/2 − dz² is −0.02, with z along the axis of Vzz. These counts move charge from anions to cations, so they compare only between sites with like neighbours, and to about 0.03 electron. A positive imbalance makes Vzz more positive, but uneven p orbitals, which aren't counted, often outweigh it.", "The isomer shift is against a source in Pt, from the density at the nucleus by a straight line that is fitted to the measured shifts of 12 sites. It misses those by nearly a fifth of their range, so the shift isn't given as a value."]}, "run_times": {"this_property": ["r²SCAN single point with electric field gradients (16 atoms, 480 k-points): 1.7 min on 4 vCPUs (Intel Xeon).", "r²SCAN single point with electric field gradients on a coarser k-mesh as a check (16 atoms, 240 k-points): 95 s on 4 vCPUs (Intel Xeon).", "r²SCAN single point (16 atoms, 240 k-points): 17 s on 16 vCPUs (AMD EPYC).", "Together these used 18 vCPU-minutes."]}}